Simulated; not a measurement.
{"formula": "Ta4RuRh5", "space_group": "P-1", "property": "Mössbauer parameters", "of": {"nucleus": "99Ru"}, "method": {"name": "r²SCAN", "program": "dft", "known_error": "In our tests its isomer shifts missed 11 measured ones by 0.06 mm/s on average, of a range of 1.9."}, "notes": ["The parameters are for atoms at rest. Velocities are for the γ ray of 89.4 keV. The coupling is eQVzz, for the excited level's tabulated quadrupole moment Q of +231 mb (Stone, IAEA, INDC(NDS)-0833, 2021).", "The isomer shift is against Ru metal, from the density at the nucleus by a straight line that is fitted to the measured shifts of 11 sites. Four of those are complex ions, which we calculated in salts of our own choice. We haven't compared this nucleus's calculated couplings with measured ones.", "Spin–orbit coupling is left out, which can move the gradients at and beside Ta. In our tests it moved some heavy elements' by next to nothing, and Bi's in Bi₂Se₃ by over half.", "Where the asymmetry is near 1, the signs and Vzz's axis say little."], "structure": {"cell": {"a": 4.722, "b": 5.543, "c": 6.395, "alpha": 75.57, "beta": 73.67, "gamma": 77.04}, "sites": [["Ta", "2i", 0.1902, 0.3109, 0.6329], ["Ta", "2i", 0.3623, 0.1282, 0.1902], ["Ru", "1a", 0, 0, 0], ["Rh", "1c", 0, 0.5, 0], ["Rh", "2i", 0.2261, 0.8175, 0.5896], ["Rh", "2i", 0.3922, 0.5962, 0.211]], "relaxed_in": "r²SCAN", "starting_structure": "a calculated one from the Alexandria database"}, "values": {"sites": {"Ru": {"isomer_shift_mm_per_s": 0.01, "quadrupole_coupling_mm_per_s": 0.28, "Vzz_1e21_V_per_m2": 3.61, "asymmetry": 0.88, "Vzz_axis": "towards a neighbouring Ta"}}}, "ground_state": {"method": "r²SCAN", "program": "dft", "energy_above_hull_meV_per_atom": 46, "magnetic_order": "none"}, "notes_on_the_results": {"notes": ["By Löwdin's projections, Ru's d orbitals hold 7.36 electrons, and dxy + dx²−y² − (dxz + dyz)/2 − dz² is +0.01, with z along the axis of Vzz. These counts move charge from anions to cations, so they compare only between sites with like neighbours, and to about 0.03 electron. A positive imbalance makes Vzz more positive, but uneven p orbitals, which aren't counted, often outweigh it."]}, "run_times": {"this_property": ["r²SCAN single point with electric field gradients, 2 runs (10 atoms): 39 s (1,260 k-points) and 67 s (2,574 k-points) on 16 vCPUs (AMD EPYC).", "r²SCAN single point (10 atoms, 616 k-points): 34 s on 16 vCPUs (AMD EPYC).", "Together these used 37 vCPU-minutes."]}}